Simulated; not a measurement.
{"formula": "Ta6W5Ge", "space_group": "Immm", "property": "Bader charges", "method": {"name": "r²SCAN, with Bader's analysis of the density", "program": "our DFT code", "known_error": "In our tests on over 100 crystals, our DFT code's and VASP's mean charges of an element differed by 0.01 e in the median, and by about 0.3 e at most, in perchlorates, where our DFT code's match a calculation with all the electrons."}, "notes": ["Sites are numbered by element in the order of the structure's list, and are given only where an element's atoms differ by 0.05 e or more.", "A Bader charge is not an oxidation state: in a salt it's usually smaller, and in an alloy it also counts how the atoms share the space.", "Our own script averages the atoms' charges, and gives any maximum of the density on a bond between two like atoms of a non-metal or metalloid to those atoms.", "Electrons between the atoms, as in an electride, count as an atom's unless the density has a maximum there.", "The values leave out spin–orbit coupling."], "structure": {"cell": {"a": 4.558, "b": 6.452, "c": 13.693}, "sites": [["Ta", "4g", 0, 0.2436, 0], ["Ta", "8l", 0, 0.2514, 0.3323], ["W", "2b", 0, 0.5, 0.5], ["W", "4i", 0, 0, 0.1678], ["W", "4j", 0.5, 0, 0.3379], ["Ge", "2c", 0.5, 0.5, 0]], "relaxed_in": "r²SCAN", "starting_structure": "a calculated one from the Alexandria database"}, "values": {"mean_charges_e": {"Ta": 0.75, "W": -0.72, "Ge": -0.9}, "charges_of_unlike_sites_e": {"W1": -0.81, "W2": -0.64, "W3": -0.75}, "mean_basin_volumes_Å3": {"Ta": 14.8, "W": 19.0, "Ge": 17.8}}, "ground_state": {"method": "r²SCAN", "program": "our DFT code", "energy_above_hull_meV_per_atom": 87, "magnetic_order": "none"}, "run_times": {"this_property": ["Our DFT code, r²SCAN single point with Bader charges (12 atoms, 480 k-points): 19 s on 16 vCPUs (AMD EPYC)."]}}